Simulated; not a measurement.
{"series": "W adatoms at steps of Zr", "what_changes": "the step", "about": "These values are gathered from the members' own records, and the series may have further members that aren't given here. A pair of members is compared in the methods that have both. The methods disagree on it if two put it in opposite orders, each by more than any stated margin, and it's otherwise too close to tell if one is within that margin. Signs are counted likewise. A percentage is null where the mean size is within the margin. Agreement between methods doesn't show that they're right.", "quantities": [{"quantity": "energy at the step's foot, from the terrace, in eV", "methods_and_checks": ["Plane-wave PAW in the DFT code. Sites and paths were searched on a learned potential that was corrected to each member's first method, and were converged in every semilocal one, while any hybrid's values are single points. The steps lie only four to six rows apart, and wider terraces weren't tried. That, the slab's thinness and its k-mesh can each move a small value by a large part of itself. It is negative where the step's foot binds the adatom more strongly than the terrace does. It wasn't checked against measurements."], "members": [{"member": "a B step (with a triangular microfacet) of Zr(0001)", "note": "Its own record lists a doubt, and the adatom is only metastable on the surface.", "r²SCAN+rVV10": -1.533, "RPBE": -1.359}, {"member": "an A step (with a square microfacet) of Zr(0001)", "note": "Its own record lists a doubt, and the adatom is only metastable on the surface.", "PBEsol": -1.285, "r²SCAN+rVV10": -1.566, "RPBE": -1.381}]}, {"quantity": "adsorption energy at the step's foot, in eV", "methods_and_checks": ["Plane-wave PAW in the DFT code. Sites and paths were searched on a learned potential that was corrected to each member's first method, and were converged in every semilocal one, while any hybrid's values are single points. The steps lie only four to six rows apart, and wider terraces weren't tried. That, the slab's thinness and its k-mesh can each move a small value by a large part of itself. An adsorption energy is from the clean slab and the free atom, and is negative where the atom binds. Against 26 measured adsorption energies of metal atoms, nearly all on metals, r²SCAN+rVV10's median error is 26% (0.53 eV; always guessing the measured median gives 15%), and it binds too strongly in 21. That misses our mark of 10%."], "members": [{"member": "a B step (with a triangular microfacet) of Zr(0001)", "note": "Its own record lists a doubt, and the adatom is only metastable on the surface.", "PBEsol": -7.684, "r²SCAN+rVV10": -6.66, "RPBE": -6.315}, {"member": "an A step (with a square microfacet) of Zr(0001)", "note": "Its own record lists a doubt, and the adatom is only metastable on the surface.", "PBEsol": -7.781, "r²SCAN+rVV10": -6.764, "RPBE": -6.394}], "agreement": {"margin": 0.02, "all methods": {"on_each_member's_sign": {"agree": 2, "disagree": 0}, "on_each_pair's_order": {"agree": 1, "disagree": 0}}, "r²SCAN+rVV10 against PBEsol": {"on_each_member's_sign": {"agree": 2, "disagree": 0}, "on_each_pair's_order": {"agree": 1, "disagree": 0}, "mean_difference": 1.02, "mean_absolute_difference_as_percent_of_the_mean_size": 13.2, "mean_absolute_difference_in_changes_between_members_as_percent_of_their_mean_size": 7.2}, "RPBE against PBEsol": {"on_each_member's_sign": {"agree": 2, "disagree": 0}, "on_each_pair's_order": {"agree": 1, "disagree": 0}, "mean_difference": 1.38, "mean_absolute_difference_as_percent_of_the_mean_size": 17.8, "mean_absolute_difference_in_changes_between_members_as_percent_of_their_mean_size": 18.6}}}]}